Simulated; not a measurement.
{"formula": "Cs2Cu2ZrSe4", "space_group": "C222", "property": "relaxed structure and formation energy", "method": {"name": "r²SCAN+rVV10", "program": "dft"}, "notes": ["A learned potential took the relaxation's first steps, and DFT finished it. No distortion of lower symmetry was looked for, except any that an order of spins or orbitals brings, so the crystal may be unstable against one.", "The hull is built from a list of measured and predicted phases of these elements, in the same method. Most of those were relaxed by a learned potential and then loosely by DFT, which in a few left the potential's cell as it was.", "In our tests the cohesive energies of 22 transition metals missed by 0.4 eV per atom on average, and a compound carries its elements' errors in proportion.", "A label such as Cu1 counts that element's sites, in the structure's order.", "The formation energy is relative to bcc Cs, fcc Cu, ω-Zr (lower in r²SCAN+rVV10 than its usual form) and trigonal Se.", "Our list of phases has no other structure of this formula, so none was compared.", "r²SCAN+rVV10 puts Cu's and Ag's filled d levels too high, so such a compound's gap is typically 0.6 to 1.1 eV too narrow, and can close."], "values": {"formation_energy_eV_per_atom": -1.17, "energy_above_hull_meV_per_atom": 13, "cohesive_energy_eV_per_atom": 4.13, "band_gap_eV": 1.99, "gap_is_direct": false, "least_direct_gap_eV": 2.14, "density_g_per_cm3": 5.26, "volume_Å3_per_atom": 28.04, "magnetic_order": "none", "dimensions_of_bonding": 3, "is_polar": false, "nearest_neighbours_Å": {"Cu–Se": 2.5, "Zr–Se": 2.53, "Cs–Se": 3.66}, "neighbours": {"Cs": "8 Se at 3.66 to 3.76 Å [CsSe₈ cube]", "Cu1": "4 Se at 2.50 Å and 2 Zr at 2.96 Å [CuSe₄ tetrahedron, angles 106 to 113°]", "Cu2": "4 Se at 2.51 Å and 2 Zr at 2.96 Å [CuSe₄ tetrahedron, angles 106 to 114°]", "Zr": "4 Se at 2.53 Å and 4 Cu at 2.96 Å [ZrSe₄ tetrahedron, angles 107 to 114°]", "Se": "2 Cu at 2.50 and 2.51 Å, 1 Zr at 2.53 Å and 4 Cs at 3.66 to 3.76 Å"}, "lowest_mixture_of_other_formulas": [{"formula": "Cs2ZrSe3", "space_group": "Cmcm", "share_of_atoms": 0.333, "formation_energy_eV_per_atom": -1.641, "structure_is_from": "the Materials Project"}, {"formula": "CsCuZrSe3", "space_group": "Cmcm", "share_of_atoms": 0.333, "formation_energy_eV_per_atom": -1.349, "structure_is_from": "the Materials Project"}, {"formula": "CsCu2Se2", "space_group": "I4/mmm", "share_of_atoms": 0.278, "formation_energy_eV_per_atom": -0.67, "structure_is_by_analogy": true}, {"formula": "Cu", "share_of_atoms": 0.056}], "energy_above_that_mixture_meV_per_atom": 13}, "structure": {"cell": {"a": 5.918, "b": 14.398, "c": 5.923}, "sites": [["Cs", "4k", 0.25, 0.25, 0.2579], ["Cu", "2a", 0, 0, 0], ["Cu", "2c", 0.5, 0, 0.5], ["Zr", "2b", 0, 0.5, 0], ["Se", "8l", 0.2461, 0.0952, 0.747]], "relaxed_in": "r²SCAN+rVV10", "before_relaxation": {"source": "a calculated one, made by putting other elements into a structure from the Materials Project or the Crystallography Open Database and relaxing it with the learned potential PET-OMat", "space_group": "C222", "cell": {"a": 6.022, "b": 14.599, "c": 6.025}, "sites": [["Cs", "4k", 0.25, 0.25, 0.257], ["Cu", "2a", 0, 0, 0], ["Cu", "2c", 0.5, 0, 0.5], ["Zr", "2b", 0, 0.5, 0], ["Se", "8l", 0.2496, 0.0945, 0.7503]]}}, "notes_on_the_results": {"notes": ["Through its 4 Se, each Cu shares edges with 2 Zr, and corners with 4 Cu (Cu–Se–Cu 114°). Through its 4 Se, Zr shares edges with 4 Cu. That count leaves out Cs.", "No moments survive from a start with parallel spins.", "The band gap is indirect, from the zone-boundary point k = (0, 0, 0.5) to the zone-boundary point k = (0, 1, 0). The least direct gap lies at the zone-boundary point k = (0, 1, 0). Here k is in the reciprocal axes of the conventional cell."], "on_the_method": {"known_error": "On compounds with a large volume per atom in our tests, it missed measured formation enthalpies by 0.06 eV per atom and volumes by 1.7% on average. Its competing phases and elements may have used any of our builds. Put on one zero, their energies agreed within 0.13 meV per atom in nine of ten, but about one magnetic run in fifty ended in another state."}}, "run_times": {"relaxation_and_ground_state": ["The learned potential PET-MAD, first guess at the structure, which DFT may not use (9 atoms): 10 s on 4 vCPUs (Intel Xeon).", "r²SCAN+rVV10 single point, 2 runs (9 atoms): 13 s (36 k-points, spin-polarised) and 24 s (160 k-points) on 4 vCPUs (Intel Xeon).", "r²SCAN+rVV10 relaxation (9 atoms, 36 k-points, 5 steps): 33 s on 4 vCPUs (Intel Xeon Platinum 8175M).", "r²SCAN+rVV10 single point with band energies, 2 runs (9 atoms, 36 k-points): 19 s (bands at 15 k-points) and 28 s (bands at 63 k-points) on 4 vCPUs (Intel Xeon).", "Together these used 8.5 vCPU-minutes."]}}